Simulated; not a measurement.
{"material": "amorphous Tm₀.₇La₀.₃O₁.₅ on GaN", "family": "amorphous insulators on GaN and silicon carbide", "design": {"channel": "GaN", "host": "Tm", "guest": "La", "share": 0.3, "nitrogen": 0}, "what": "one cell of amorphous Tm₀.₇La₀.₃O₁.₅", "formula": "La12Tm28O60", "method": "Quenched from the melt with the learned potential PET-MAD, which also gave the vibrations, and relaxed with its cell in r²SCAN (our DFT code). The gap with vibrations is from one snapshot, so its difference from the gap at rest is noisy. A gap is at Γ. It passes over one filled level for every 20 anions, and up to as many empty ones that are spread over fewer than ten atoms. The optical permittivity is from r²SCAN in VASP.", "check_against_measurements": {"summary": "Barriers for holes were compared with 18 photoemission values from three groups, mostly of simple oxides on GaN. A change of insulator within one group's values was 0.63 eV off, against 1.03 eV for predicting no change, but among the metal oxides alone it was hardly better than predicting no change. Barriers for electrons failed the same check (1.6 eV off, no better than no change), and oxynitrides, the interface's own dipole and the other properties are unchecked.", "properties": {"barrier for holes": {"bar": "missed, with an error in a change of 0.63 eV, where 0.5 was allowed and predicting no change gives 1.03", "least_change_taken_as_resolved": "0.65 eV"}}, "failed": {"barrier for electrons": "an error in a change of 1.63 eV, against a bar of 0.50 and 1.60 for predicting no change"}}, "known_limit": "Against 12 measured cases on GaN and SiC, ten of this method's conduction edges were within about 0.8 eV, as often high as low. MgO's was about 3 eV too low, and that of an oxide of Al and Ti 1.5 eV too high. So a change in the barrier for electrons between insulators was no better than predicting none. Where our DFT code holds a lanthanide's 4f shell in the core, it uses pslibrary's PAW files with an added f projector. That projector was set by agreement with VASP, so a repeat in VASP isn't wholly independent.", "caveats": ["The learned potential treated Tm as Lu. DFT has Tm with its 4f shell in the core, so the edges leave out any 4f levels.", "By our own rule, a cell is partly crystallised if its cations' strongest Bragg peak is over half a perfect crystal's. Glassy ones have 0.15 to 0.4 of it, and some lie between.", "The hybrid's gaps of these glasses can miss those of real films by about 2 eV either way. Silica's is 9.9 eV against a measured 8.9 (Afanas'ev and Stesmans, 2000), and MgO's barriers on GaN are 2.3 eV for holes and 0.1 for electrons, against a measured 1.2 and 2.8 (Supardan and colleagues, 2019)."], "quench_ps": 13.8, "partly_crystallised": false, "density_g_cm3": 7.812, "optical_permittivity_zz": 3.839, "gap_ev": {"r2scan": 3.824, "hse06": 4.82, "dielectric_dependent_pbe0": 5.645, "dielectric_dependent_pbe0_with_vibrations": 5.387}, "cations": {"La": {"anions_around": 6.083, "median_bond_angstrom": 2.469}, "Tm": {"anions_around": 5.821, "median_bond_angstrom": 2.222}}, "largest_force_left_ev_angstrom": 0.026, "structure_from_learned_potential": {"lattice_angstrom": [[11.549, 0.0, 0.0], [0.0, 11.549, 0.0], [0.0, 0.0, 11.549]], "sites_fractional": [["O", 0.2686, 0.3544, 0.1113], ["La", 0.8891, 0.307, 0.4], ["Tm", 0.8994, 0.5343, 0.5946], ["La", 0.7865, 0.6438, 0.8827], ["O", 0.4229, 0.7161, 0.9712], ["O", 0.2305, 0.7437, 0.1154], ["O", 0.9465, 0.5013, 0.406], ["La", 0.4651, 0.0348, 0.2602], ["La", 0.2074, 0.5319, 0.1638], ["Tm", 0.4482, 0.325, 0.7356], ["O", 0.9402, 0.9243, 0.6062], ["O", 0.0561, 0.2603, 0.4979], ["Tm", 0.1165, 0.5765, 0.4401], ["Tm", 0.7453, 0.0717, 0.9969], ["O", 0.1985, 0.6692, 0.7646], ["O", 0.1182, 0.4909, 0.6138], ["O", 0.0008, 0.2131, 0.2481], ["O", 0.7397, 0.6254, 0.5755], ["Tm", 0.4151, 0.5748, 0.4061], ["O", 0.0196, 0.454, 0.1273], ["Tm", 0.9745, 0.1736, 0.8258], ["La", 0.0488, 0.0583, 0.5098], ["O", 0.571, 0.4628, 0.3936], ["O", 0.7983, 0.3775, 0.5915], ["O", 0.5825, 0.2741, 0.5909], ["Tm", 0.1995, 0.034, 0.9843], ["O", 0.9081, 0.019, 0.9007], ["Tm", 0.2297, 0.3297, 0.9325], ["O", 0.2771, 0.1638, 0.8651], ["Tm", 0.6314, 0.4637, 0.5751], ["O", 0.0019, 0.9148, 0.3539], ["O", 0.5028, 0.7198, 0.4734], ["Tm", 0.9187, 0.0445, 0.2361], ["O", 0.7667, 0.6829, 0.2863], ["O", 0.554, 0.1777, 0.8065], ["O", 0.076, 0.9626, 0.1262], ["O", 0.4901, 0.9949, 0.4669], ["Tm", 0.4485, 0.1506, 0.9604], ["O", 0.1953, 0.5418, 0.96], ["O", 0.2701, 0.6735, 0.5001], ["O", 0.8908, 0.7066, 0.0636], ["Tm", 0.4141, 0.765, 0.1581], ["Tm", 0.2444, 0.7237, 0.9352], ["O", 0.3222, 0.0915, 0.1084], ["Tm", 0.2924, 0.565, 0.6496], ["O", 0.6576, 0.6296, 0.0597], ["La", 0.1989, 0.2154, 0.2206], ["O", 0.333, 0.2285, 0.6158], ["O", 0.2775, 0.4179, 0.7616], ["La", 0.8577, 0.8012, 0.4588], ["O", 0.8091, 0.1719, 0.1435], ["O", 0.7903, 0.4135, 0.2243], ["Tm", 0.9149, 0.5735, 0.2217], ["O", 0.2588, 0.4681, 0.3658], ["O", 0.6131, 0.6988, 0.7971], ["O", 0.3237, 0.862, 0.3035], ["O", 0.9178, 0.5451, 0.7768], ["O", 0.6056, 0.4346, 0.7756], ["O", 0.7125, 0.8944, 0.5897], ["Tm", 0.0906, 0.5147, 0.8077], ["O", 0.5693, 0.4074, 0.1175], ["O", 0.4382, 0.4766, 0.5833], ["O", 0.5866, 0.1915, 0.3396], ["O", 0.5613, 0.8689, 0.169], ["O", 0.823, 0.9388, 0.1122], ["Tm", 0.5125, 0.8462, 0.8636], ["Tm", 0.6027, 0.7549, 0.6201], ["Tm", 0.6571, 0.2654, 0.1879], ["Tm", 0.7241, 0.7846, 0.1409], ["O", 0.3247, 0.1563, 0.3528], ["La", 0.3271, 0.0418, 0.7054], ["Tm", 0.8084, 0.9455, 0.7484], ["O", 0.5838, 0.1302, 0.0838], ["La", 0.4317, 0.2904, 0.4435], ["O", 0.2147, 0.93, 0.5753], ["La", 0.6639, 0.0884, 0.5158], ["O", 0.4474, 0.6043, 0.2262], ["O", 0.8407, 0.0941, 0.4054], ["La", 0.5149, 0.5119, 0.9604], ["Tm", 0.1426, 0.8384, 0.2516], ["O", 0.0801, 0.1969, 0.0021], ["Tm", 0.9646, 0.8679, 0.9934], ["O", 0.4488, 0.8543, 0.6852], ["O", 0.1056, 0.1194, 0.6972], ["O", 0.4207, 0.3361, 0.9239], ["O", 0.6731, 0.9354, 0.8859], ["O", 0.0729, 0.6656, 0.2809], ["O", 0.1354, 0.873, 0.8999], ["Tm", 0.3697, 0.8507, 0.4903], ["O", 0.3789, 0.9709, 0.9032], ["O", 0.0699, 0.3352, 0.8098], ["O", 0.8129, 0.1277, 0.7001], ["Tm", 0.9352, 0.2958, 0.0828], ["Tm", 0.7128, 0.2733, 0.7586], ["La", 0.0788, 0.8169, 0.6946], ["O", 0.8231, 0.2546, 0.9175], ["Tm", 0.1603, 0.2981, 0.6464], ["O", 0.9023, 0.7966, 0.8227], ["O", 0.9969, 0.6934, 0.5465], ["Tm", 0.6349, 0.5352, 0.2318]]}, "structure_after_r2scan": {"lattice_angstrom": [[11.529, -0.054, 0.031], [-0.054, 11.681, 0.013], [0.031, 0.013, 11.613]], "sites_fractional": [["O", 0.2667, 0.3549, 0.1115], ["La", 0.8904, 0.3062, 0.4029], ["Tm", 0.8993, 0.5344, 0.5974], ["La", 0.7853, 0.6496, 0.8815], ["O", 0.4234, 0.7176, 0.9712], ["O", 0.2306, 0.7415, 0.1169], ["O", 0.9464, 0.4997, 0.4079], ["La", 0.4641, 0.0342, 0.2583], ["La", 0.2072, 0.5304, 0.1647], ["Tm", 0.447, 0.3259, 0.7347], ["O", 0.9427, 0.9241, 0.6067], ["O", 0.0567, 0.2589, 0.4979], ["Tm", 0.1172, 0.5771, 0.4418], ["Tm", 0.7461, 0.0711, 0.9978], ["O", 0.1983, 0.6688, 0.7668], ["O", 0.1161, 0.4923, 0.6163], ["O", 0.0012, 0.2127, 0.2473], ["O", 0.7381, 0.6235, 0.5777], ["Tm", 0.4153, 0.5737, 0.4073], ["O", 0.0175, 0.4546, 0.1286], ["Tm", 0.9737, 0.1738, 0.8255], ["La", 0.0517, 0.0583, 0.5111], ["O", 0.5687, 0.4611, 0.392], ["O", 0.799, 0.3773, 0.5925], ["O", 0.583, 0.2724, 0.5881], ["Tm", 0.2002, 0.0338, 0.9831], ["O", 0.9084, 0.02, 0.9003], ["Tm", 0.23, 0.3289, 0.933], ["O", 0.2776, 0.1652, 0.8641], ["Tm", 0.6319, 0.4619, 0.5732], ["O", 0.0029, 0.9156, 0.3543], ["O", 0.5011, 0.7207, 0.4728], ["Tm", 0.9189, 0.0447, 0.2365], ["O", 0.7663, 0.6804, 0.2848], ["O", 0.5531, 0.1777, 0.8031], ["O", 0.0771, 0.9629, 0.1265], ["O", 0.4891, 0.9953, 0.4658], ["Tm", 0.4504, 0.1509, 0.9579], ["O", 0.2, 0.5415, 0.9609], ["O", 0.2702, 0.6735, 0.5024], ["O", 0.8884, 0.7105, 0.0605], ["Tm", 0.4165, 0.7624, 0.1587], ["Tm", 0.2446, 0.7242, 0.9367], ["O", 0.3231, 0.0904, 0.1062], ["Tm", 0.2933, 0.5664, 0.652], ["O", 0.6531, 0.6325, 0.0606], ["La", 0.1996, 0.2127, 0.218], ["O", 0.3313, 0.2293, 0.6152], ["O", 0.2781, 0.4191, 0.7621], ["La", 0.8605, 0.8033, 0.4601], ["O", 0.8094, 0.1713, 0.1438], ["O", 0.7898, 0.4125, 0.2269], ["Tm", 0.9146, 0.5711, 0.2267], ["O", 0.2572, 0.4722, 0.3664], ["O", 0.6103, 0.7002, 0.797], ["O", 0.324, 0.8615, 0.3026], ["O", 0.9166, 0.5475, 0.7799], ["O", 0.6055, 0.4325, 0.7723], ["O", 0.7129, 0.8935, 0.5889], ["Tm", 0.09, 0.5142, 0.8111], ["O", 0.5742, 0.4084, 0.1133], ["O", 0.4389, 0.4764, 0.5839], ["O", 0.5856, 0.1898, 0.3383], ["O", 0.5621, 0.8696, 0.1715], ["O", 0.8234, 0.9402, 0.1122], ["Tm", 0.5124, 0.8476, 0.8624], ["Tm", 0.6018, 0.7534, 0.619], ["Tm", 0.6575, 0.2653, 0.1869], ["Tm", 0.7249, 0.7841, 0.1419], ["O", 0.3245, 0.1557, 0.3504], ["La", 0.3273, 0.0435, 0.705], ["Tm", 0.8096, 0.9479, 0.7468], ["O", 0.5836, 0.1311, 0.0828], ["La", 0.4323, 0.2871, 0.4432], ["O", 0.2152, 0.9305, 0.5776], ["La", 0.6619, 0.0874, 0.5129], ["O", 0.4467, 0.6021, 0.2264], ["O", 0.8399, 0.093, 0.4046], ["La", 0.5133, 0.5108, 0.9598], ["Tm", 0.1428, 0.8371, 0.2502], ["O", 0.0814, 0.1968, 0.0026], ["Tm", 0.964, 0.8703, 0.9926], ["O", 0.4487, 0.8549, 0.6841], ["O", 0.1052, 0.123, 0.6964], ["O", 0.4217, 0.335, 0.9235], ["O", 0.6737, 0.9364, 0.8847], ["O", 0.0721, 0.6647, 0.2825], ["O", 0.1356, 0.8728, 0.9], ["Tm", 0.3686, 0.8496, 0.4904], ["O", 0.3782, 0.9719, 0.901], ["O", 0.0693, 0.3356, 0.8119], ["O", 0.8156, 0.1291, 0.7009], ["Tm", 0.9373, 0.2947, 0.0842], ["Tm", 0.7131, 0.2722, 0.7573], ["La", 0.0793, 0.8144, 0.6951], ["O", 0.8216, 0.2505, 0.9179], ["Tm", 0.1592, 0.2994, 0.6466], ["O", 0.9019, 0.8009, 0.8218], ["O", 0.9951, 0.6939, 0.5468], ["Tm", 0.6345, 0.5341, 0.2309]]}, "run_times": ["r²SCAN and HSE06 on the channel's crystal in our DFT code (4 atoms): 11 s on 16 vCPUs (Intel Xeon).", "melt, quench and vibrations of the glass with PET-MAD, 6 runs (100 atoms): 1,461 to 2,116 s each on 4 vCPUs (AMD EPYC).", "r²SCAN relaxation of the glass in our DFT code, 6 runs (100 atoms): 151 to 669 s each on 16 vCPUs (AMD EPYC, Intel Xeon).", "levels of the glass in our DFT code, once with HSE06 and twice with dielectric-dependent PBE0, 6 runs (100 atoms): 406 to 1,435 s each on 16 vCPUs (Intel Xeon).", "melt and quench of the insulator on the channel with PET-MAD, 10 runs (277 atoms): 900 to 4,886 s each on 16 vCPUs (AMD EPYC).", "r²SCAN relaxation of the stack in our DFT code, 10 runs (367 atoms): 491 to 1,973 s each on 16 vCPUs (AMD EPYC, Intel Xeon)."]}